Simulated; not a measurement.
{"formula": "Rb2Ac2ZrS6", "space_group": "C2/m", "property": "band gap", "method": {"name": "HSE06, without phonons or spin–orbit coupling, but for the values that name the coupling", "program": "dft", "known_error": "In our tests on 150 semiconductors to which it gave 1 to 4 eV, HSE06 missed the measured gap by 0.3 eV on average, and was up to about 1 eV too narrow in ionic ones."}, "notes": ["The change that spin–orbit coupling makes to the gap is from HSE06 made self-consistent with it.", "Coordinates of k are in the reciprocal axes of the conventional cell."], "values": {"band_gap_eV": 3.26, "gap_type": "direct", "valence_top_at": "zone-boundary point k = (0, 1, 0)", "conduction_bottom_at": "zone-boundary point k = (0, 1, 0)", "least_direct_gap_eV": 3.26, "band_gap_with_spin_orbit_eV": 3.22, "gap_type_with_spin_orbit": "indirect", "least_direct_gap_with_spin_orbit_eV": 3.25}, "structure": {"cell": {"a": 7.363, "b": 12.475, "c": 8.076, "beta": 107.66}, "sites": [["Rb", "4g", 0, 0.1709, 0], ["Ac", "4h", 0, 0.3348, 0.5], ["Zr", "2c", 0, 0, 0.5], ["S", "4i", 0.225, 0, 0.3071], ["S", "8j", 0.2132, 0.1497, 0.6927]], "relaxed_in": "r²SCAN+rVV10", "starting_structure": "a calculated one from the Alexandria database"}, "ground_state": {"method": "r²SCAN+rVV10", "program": "dft", "energy_above_hull_meV_per_atom": 75, "band_gap_eV": 2.63, "band_gap_with_spin_orbit_eV": 2.6, "magnetic_order": "none"}, "run_times": {"this_property": ["HSE06 single point with band energies, 2 runs (11 atoms): 13 s (18 k-points, bands at 1 k-point) and 19 s (24 k-points, bands at 4 k-points) on 16 vCPUs (Intel Xeon).", "HSE06+SOC single point with band energies (11 atoms, 18 k-points, bands at 1 k-point): 5.4 min on 32 vCPUs (Intel Xeon).", "Together these used 3.0 vCPU-hours."]}}